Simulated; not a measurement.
{"formula": "LaIr3", "space_group": "R-3m", "property": "relaxed structure and ground state", "method": {"name": "PBEsol", "program": "VASP 6.6.1", "in_general": "The crystal is relaxed with density functional theory in VASP, a plane-wave PAW code, using PBEsol, a GGA functional, with spin. DFT starts from a learned potential's guess (PET-MAD or PET-OMat) where that lies near the starting structure, and from the starting structure too where the guess goes far. A few collinear magnetic orders are tried wherever a moment survives, and the relaxation keeps the starting symmetry unless such an order lowers it. All this is at 0 K, for perfectly ordered crystals, without zero-point energy, spin–orbit coupling, a Hubbard U or long-range dispersion forces. VASP gives the energies, forces and stresses, and our own optimiser moves the atoms and the cell, with the stress corrected for the finite cutoff."}, "structure": {"cell": {"a": 5.342, "c": 26.383}, "sites": [["La", "3a", 0, 0, 0], ["La", "6c", 0, 0, 0.1399], ["Ir", "3b", 0, 0, 0.5], ["Ir", "6c", 0, 0, 0.3318], ["Ir", "18h", 0.1646, 0.8354, 0.4136]], "relaxed_in": "PBEsol", "starting_structure": "a calculated one from the Materials Project", "before_relaxation": {"space_group": "R-3m", "cell": {"a": 5.393, "c": 26.583}, "sites": [["La", "3a", 0, 0, 0], ["La", "6c", 0, 0, 0.1396], ["Ir", "3b", 0, 0, 0.5], ["Ir", "6c", 0, 0, 0.3313], ["Ir", "18h", 0.1641, 0.8359, 0.4134]]}}, "values": {"volume_Å3_per_atom": 18.11, "density_g_per_cm3": 16.4, "formation_energy_eV_per_atom": -0.484, "band_gap_eV": 0.0, "magnetic_order": "none"}, "notes_on_the_results": {"notes": ["Relaxed LaIr₃: space group R-3m, 12 atoms in the primitive cell, 18.11 Å³ per atom, 16.40 g/cm³", "Neighbours: La1 has 18 Ir (6 at 3.08 and 12 at 3.41 Å) and 2 La at 3.69 Å. La2 has 12 Ir (6 at 3.10, 3 at 3.16 and 3 at 3.37 Å) and 4 La (3 at 3.39 and 1 at 3.69 Å). Ir1 has 6 Ir at 2.74 Å and 6 La at 3.16 Å [icosahedron]. Ir2 has 9 Ir (3 at 2.60, 3 at 2.64 and 3 at 3.09 Å) and 3 La at 3.08 Å. Ir3 has 7 Ir at 2.60 to 2.74 Å and 5 La (2 at 3.10, 1 at 3.37 and 2 at 3.41 Å) [icosahedron].", "Formation energy: −0.484 eV per atom, from double hcp La (space group P6_3/mmc) and fcc Ir (space group Fm-3m).", "Magnetism: no moments. No lower state came from starting with parallel or opposed spins.", "Band gap (PBEsol): none, so it is a metal. The density of states at the Fermi level, averaged over about 0.1 eV, is 0.92 per eV per atom."]}, "run_times": {"this_calculation": ["VASP, PBEsol single point, 13 runs (12 atoms): from 62 s (25 k-points, spin-polarised, light settings) to 4.1 min (108 k-points, spin-polarised, light settings) on 16 vCPUs, summing to 24 min.", "The learned potential PET-OMat, finite-difference Hessian to precondition DFT's relaxation, 2 runs (12 atoms): 8 to 10 s each on 4 vCPUs (Intel Xeon).", "VASP, PBEsol relaxation, 2 runs (12 atoms): 3.5 min (108 k-points, 4 steps) and 4.4 min (256 k-points, 3 steps) on 16 vCPUs (AMD EPYC).", "VASP, PBEsol single point with band energies (12 atoms, 242 k-points, bands at 68 k-points): 4.3 min on 16 vCPUs (Intel Xeon).", "Together these used 9.7 vCPU-hours."]}}